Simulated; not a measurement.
{"material": "bilayer CdI₂ (group 166)", "family": "bilayers of layered halides, oxides and other crystals", "design": {"layer": "CdI2 (group 166)"}, "joint": "bilayer CdI₂ (group 166)", "method": "Two layers in vacuum, at 0 K, with their atoms and lattice relaxed in r²SCAN+rVV10 (PAW, 500 eV, and 700 eV for the lattice). They are also pressed up to 1.2 Å closer and relaxed again, and the lower minimum is kept. Stiffnesses are those between the layers' centres of mass, with each plane of atoms free to move as a whole, and that for shear is the mean of two directions. The parted layers keep the joint's lattice. Where a crystal has two unlike gaps that alternate, only one is calculated. Band gaps are found on a k-mesh, where any spin–orbit shift is r²SCAN's, and any shift to HSE06 is interpolated from a mesh that may be coarser. Energies and forces have no spin–orbit coupling or dipole correction. No other stacking, magnetic order or charge-density wave is sought.", "check_against_measurements": {"summary": "The gap was compared with those of 43 bulk crystals (Crystallography Open Database), 36 of them with halogens outermost. On the 40 that gave a value it was 0.02 Å too wide on average, and 0.11 Å off in a change between two of them, against 1.0 Å for predicting none. Only three had gaps under 2 Å, which came out about 0.16 Å too narrow, and without them the error is 0.09 Å against 0.46. All but one had at most 8 atoms in a layer's cell, as only half of the list does. The comparison leaves out hydroxides, which are unchecked, and five layers with pnictogens outermost that had been compared earlier, one of which was 1.1 Å wider than its bulk crystal. The stiffnesses were compared with 13 crystals' each, nearly all from a bulk crystal's elastic constants or vibrations, which needn't be a bilayer's. A change in the shear stiffness was off by a factor of 2.3, against 2.7 for predicting none, and one in the normal stiffness by a factor of 2.6, which is no better than predicting none. Without that same pnictogen the factors are 1.5 and 1.9. The work of separation is unchecked.", "properties": {"gap between the layers": {"bar": "met", "least_change_taken_as_resolved": "0.35 Å"}}, "failed": {"normal stiffness": "an error in a change of 0.96 in the logarithm, against a bar of 0.25 and 0.88 for predicting no change"}}, "start": "The layers began as they lie in a measured crystal, of space group 166 (the Crystallography Open Database's entry 2106919; Jain and Trigunayat, Acta Crystallographica B 34, 2677, 1978). Their gap began at 3.42 Å. Once relaxed, they were pressed 1.2 Å closer and relaxed again, which led to the same energy, within 0.002 J/m².", "spins": "The calculation has no spin polarisation.", "k_mesh": [15, 15], "values": {"normal_stiffness_GPa_per_nm": 32.9, "breathing_mode_per_cm": 21.8, "breathing_mode_share_of_rigid_motion": 1.0, "shear_stiffness_GPa_per_nm": 8.6, "shear_modes_per_cm": [11.1, 11.1], "gap_between_outermost_nuclei_angstrom": 3.473, "nearest_atoms": "I–I", "nearest_distance_angstrom": 4.25, "work_of_separation_J_per_m2": 0.194, "rigid_pull_angstrom_and_J_per_m2": [[-0.3615, 0.0322], [-0.1815, 0.0068], [-0.0015, 0.0], [0.1785, 0.0047], [0.3585, 0.0161], [0.5385, 0.0308], [0.7185, 0.0466], [0.8985, 0.0624], [1.0785, 0.0772]], "one_layer_as_it_lies_in_the_joint": {"method": "HSE06 plus r²SCAN's spin–orbit shift", "band_gap_eV": 3.15}, "bilayer": {"method": "HSE06 plus r²SCAN's spin–orbit shift", "band_gap_eV": 3.04}}, "structure_before_relaxing": {"lattice_angstrom": [[4.24, 0.0, 0.0], [-2.12, 3.672, 0.0], [0.0, 0.0, 25.92]], "symbols": ["Cd", "I", "I", "Cd", "I", "I"], "positions_angstrom": [[0.0, 0.0, 9.544], [2.12, 1.224, 7.835], [0.0, 2.448, 11.253], [0.0, 2.448, 16.379], [0.0, 0.0, 18.085], [2.12, 1.224, 14.674]], "layer": [0, 0, 0, 1, 1, 1]}, "structure": {"lattice_angstrom": [[4.2448, 0.0, 0.0], [-2.1224, 3.6761, 0.0], [0.0, 0.0, 25.92]], "symbols": ["Cd", "I", "I", "Cd", "I", "I"], "positions_angstrom": [[0.0, 0.0, 9.503], [2.122, 1.225, 7.781], [0.0, 2.451, 11.225], [0.0, 2.451, 16.419], [0.0, 0.0, 18.141], [2.122, 1.225, 14.698]], "layer": [0, 0, 0, 1, 1, 1]}, "run_times": ["r²SCAN+rVV10 relaxation of the lattice in the DFT code, 2 runs (6 atoms): 309 to 598 s each on 4 vCPUs (Intel Xeon).", "r²SCAN+rVV10 relaxation, 3 runs (3 to 6 atoms): 28 to 45 s each on 4 vCPUs (Intel Xeon).", "r²SCAN+rVV10 single points, 6 runs (6 atoms): 191 to 1,525 s each on 4 vCPUs (Intel Xeon).", "r²SCAN+rVV10 band edges, 4 runs (3 to 6 atoms): 5 to 27 s each on 16 vCPUs (AMD EPYC, Intel Xeon).", "r²SCAN spin–orbit band edges, 2 runs (3 to 6 atoms): 41 to 65 s each on 16 vCPUs (AMD EPYC, Intel Xeon).", "HSE06 band edges, 2 runs (3 to 6 atoms): 23 to 34 s each on 16 vCPUs (AMD EPYC, Intel Xeon)."]}